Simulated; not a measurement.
{"formula": "La2Ni3", "space_group": "Cmcm", "property": "relaxed structure and formation energy", "method": {"name": "r²SCAN", "program": "dft", "known_error": "On magnetic metals in our tests, it missed measured formation enthalpies by 0.08 eV per atom and volumes by 2% on average. Its competing phases and elements may have used any of our builds. Put on one zero, their energies agreed within 0.13 meV per atom in nine of ten, but about one magnetic run in fifty ended in another state."}, "notes": ["A learned potential took the relaxation's first steps, and DFT finished it. No distortion of lower symmetry was looked for, except any that an order of spins or orbitals brings, so the crystal may be unstable against one.", "The hull is built from a list of measured and predicted phases of these elements, in the same method. Most of those were relaxed by a learned potential and then loosely by DFT, which in a few left the potential's cell as it was.", "In our tests the cohesive energies of 22 transition metals missed by 0.4 eV per atom on average, and a compound carries its elements' errors in proportion.", "The states at the Fermi level are averaged over about 0.1 eV.", "A label such as La1 counts that element's sites, in the structure's order.", "The formation energy is relative to double hcp La and ferromagnetic fcc Ni."], "caution": "Some of these results are doubtful; see the notes after them.", "values": {"formation_energy_eV_per_atom": -0.259, "energy_above_hull_meV_per_atom": 12, "cohesive_energy_eV_per_atom": 4.62, "band_gap_eV": 0.0, "states_at_fermi_level_per_eV_per_atom": 0.8, "unenhanced_sommerfeld_coefficient_mJ_per_K2_per_mol_of_atoms": 1.88, "density_g_per_cm3": 7.3, "volume_Å3_per_atom": 20.64, "magnetic_order": "antiferromagnetic", "kind_of_order_is_decided_in_this_method": false, "net_moment_μB_per_formula_unit": 0.0, "dimensions_of_bonding": 3, "is_polar": false, "nearest_neighbours_Å": {"Ni–Ni": 2.34, "La–Ni": 2.89}, "neighbours": {"La1": "12 Ni at 3.07 to 3.24 Å and 8 La (2 at 3.86, 4 at 4.02 and 2 at 4.06 Å)", "La2": "7 Ni (2 at 2.89, 4 at 2.95 and 1 at 3.35 Å) and 10 La at 3.86 to 4.06 Å", "Ni1": "3 Ni (1 at 2.34 and 2 at 2.43 Å) and 6 La (2 at 2.89 and 4 at 3.10 Å)", "Ni2": "3 Ni (1 at 2.34 and 2 at 2.35 Å) and 6 La (2 at 3.07 and 4 at 3.08 Å)", "Ni3": "2 Ni at 2.43 Å (113° apart) and 7 La (4 at 2.95, 2 at 3.24 and 1 at 3.35 Å)"}, "lowest_mixture_of_other_formulas": [{"formula": "La7Ni16", "space_group": "I-42m", "share_of_atoms": 0.511, "formation_energy_eV_per_atom": -0.278, "structure_is_from": "the Materials Project"}, {"formula": "LaNi", "space_group": "Cmcm", "share_of_atoms": 0.489, "formation_energy_eV_per_atom": -0.264, "structure_is_from": "the Materials Project"}], "energy_above_that_mixture_meV_per_atom": 12}, "measured": ["Measured on La2Ni3 (Cmce): volume 19.68 Å³/atom (diffraction)."], "structure": {"cell": {"a": 4.022, "b": 25.275, "c": 4.061}, "sites": [["La", "4c", 0, 0.0686, 0.25], ["La", "4c", 0, 0.8017, 0.25], ["Ni", "4c", 0, 0.3838, 0.25], ["Ni", "4c", 0, 0.4766, 0.25], ["Ni", "4c", 0, 0.6691, 0.25]], "relaxed_in": "r²SCAN", "before_relaxation": {"source": "a calculated one from the Alexandria database", "space_group": "Cmcm", "cell": {"a": 3.988, "b": 25.342, "c": 4.119}, "sites": [["La", "4c", 0, 0.0692, 0.25], ["La", "4c", 0, 0.8006, 0.25], ["Ni", "4c", 0, 0.3827, 0.25], ["Ni", "4c", 0, 0.4763, 0.25], ["Ni", "4c", 0, 0.6714, 0.25]]}}, "notes_on_the_results": {"notes": ["Another structure of this formula, a measured one (COD 1540869) in space group Cmce, lies 9 meV per atom below the crystal. That structure has a formation energy of −0.268 eV per atom and 18.9 Å³ per atom, and is listed with 10 atoms in its primitive cell. On its own mesh of k-points, that structure's gap is zero in r²SCAN.", "The magnetic order is undecided, since the lowest states are too close to rank with confidence. DFT often gives a metal weak moments that the real one lacks, so this one's may not be real."]}, "run_times": {"relaxation_and_ground_state": ["The learned potential PET-OMat, first guess at the structure, which DFT may not use (10 atoms): 8 s on 4 vCPUs (AMD EPYC).", "r²SCAN single point, 9 runs (10 atoms): from 17 s (60 k-points, spin-polarised) to 86 s (243 k-points, spin-polarised, light settings) on 4 vCPUs (Intel Xeon), summing to 8.8 min.", "r²SCAN single point, 16 runs (spin-polarised): from 15 s (10 atoms, 288 k-points, light settings) to 1.7 min (20 atoms, 144 k-points, light settings) on 16 vCPUs, summing to 15 min.", "r²SCAN relaxation (10 atoms, 200 k-points, spin-polarised, 5 steps): 26 s on 16 vCPUs (AMD EPYC).", "r²SCAN single point with band energies (20 atoms, 264 k-points, bands at 172 k-points, spin-polarised): 2.5 min on 16 vCPUs (Intel Xeon).", "Together these used 5.3 vCPU-hours."]}}